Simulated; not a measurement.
{"formula": "CaWO4", "space_group": "I4_1/a", "property": "point defect", "of": {"defect": "interstitial W"}, "method": {"name": "r²SCAN supercell at one k-point, searched from several starting structures in PBEsol, relaxed in VASP, given its energies by single points in our DFT code, corrected for its size, and set against HSE06's band edges", "program": "VASP 6.6.1 for the supercells' structures, with our DFT code for their energies, our DFT code for the band edges and the permittivity, and pydefect 0.10.1 for the correction", "known_error": "This sort of defect wasn't checked systematically, but donors' levels deeper than 0.1 eV were 0.4 eV from measured ones on average, and anion vacancies' 0.6 eV; formation energies were 0.5 eV off for Schottky and Frenkel pairs, nearly all in halides, and a like calculation of neutral oxygen vacancies was 0.8 eV off. All those tests but the oxygen vacancies' had VASP's energies for the supercells, and not our DFT code's. The cells weren't relaxed again in our DFT code, which would usually change the energies only slightly. A capture's relaxation and emission peak are more sensitive to that."}, "notes": ["Charges from +6 to 0 were calculated, in a supercell of 60 atoms whose images lie 10.0 Å apart. There, at one mean-value k-point, away from Γ, VASP relaxed 15 defect structures with PBEsol, and then, with r²SCAN, the best at each charge that the defect held. A relaxation stops, often at its first step in the second functional, once it is predicted to gain under 4 meV more in the first or 8 meV in the second, and that gain is counted. One that runs out of steps may have up to 50 meV left. The size correction (after Kumagai and Oba) uses a static permittivity of 9.3 to 10.9 by axis.", "The remaining notes are on the crystal's structure and ground state.", "In a wide-gap oxide of Ti, V, Nb, Ta, Mo or W, the gap in r²SCAN is typically 0 to 15% below the measured edge of absorption, by our tests."], "caution": "Some of these results are doubtful; see the notes after them.", "structure": {"origin_choice": 2, "cell": {"a": 5.243, "c": 11.341}, "sites": [["Ca", "4a", 0, 0.25, 0.125], ["W", "4b", 0, 0.25, 0.625], ["O", "16f", 0.1535, 0.0087, 0.711]], "relaxed_in": "r²SCAN", "starting_structure": "a calculated one from the Materials Project"}, "values": {"host_band_gap_eV": 5.68, "stable_charges": [4, 3, 2, 1, 0], "further_charges_may_be_stable": true, "transition_levels": [{"charges": "+4/+3", "above_valence_band_eV": 2.16, "below_conduction_band_eV": 3.52}, {"charges": "+3/+2", "above_valence_band_eV": 2.44, "below_conduction_band_eV": 3.24}, {"charges": "+2/+1", "above_valence_band_eV": 3.53, "below_conduction_band_eV": 2.16}, {"charges": "+1/0", "above_valence_band_eV": 4.01, "below_conduction_band_eV": 1.68}], "formation_energy_with_fermi_level_at_valence_band_top_eV": {"+4": -7.48, "+3": -5.32, "+2": -2.88, "+1": 0.65, "0": 4.66}, "formation_energy_with_fermi_level_in_mid_gap_eV": 2.81, "growth_for_these_energies": {"favours_the_defect": "most", "chemical_potentials_from_elements_at_0_K_eV": {"W": 0.0}, "in_equilibrium_with": ["elemental W"]}, "opposite_growth": {"chemical_potentials_from_elements_at_0_K_eV": {"W": -7.29}, "in_equilibrium_with": ["O₂ gas at 1000 K and 1 bar", "solid Ca₃WO₆ from the Materials Project"], "adds_to_formation_energy_eV": 7.28}, "unpaired_electrons": {"+4": 0, "+3": 1, "+2": 0, "+1": 1, "0": 0}, "capture_of_a_carrier": {"charge_before": 3, "captures": "electron", "zero_phonon_line_eV": 3.24, "relaxation_energy_eV": 0.96, "mean_phonon_energy_meV": 47, "huang_rhys_factor": 20.4, "classical_barrier_to_nonradiative_capture_eV": 1.36, "emission_peak_if_radiative_eV": 2.28, "emission_width_at_300_K_eV": 0.59}}, "ground_state": {"method": "r²SCAN", "program": "our DFT code", "energy_above_hull_meV_per_atom": 0, "magnetic_order": "none"}, "notes_on_the_results": {"notes": ["Aligned by the mean electrostatic potential, HSE06's valence-band top lies 0.70 eV below r²SCAN's, and its conduction-band bottom 0.45 eV above r²SCAN's, whose gap is 4.53 eV with the supercell's settings. These values leave out spin–orbit coupling, which narrows the ground state's gap by 0.04 eV. Unless it is said below, a deep level stays put while those edges move, so its depth changes by that edge's shift.", "The formation energies and levels are from single points in our DFT code with r²SCAN, at the same k-point, on the structures that VASP relaxed: the perfect cell's and the defect's at charges of +6, +5, +4, +3, +2, +1 and 0. The elements' energies are our DFT code's too, as the chemical potentials are. The structures, the spins, the orbitals that decide which states count and the relaxation that follows a capture are VASP's. So are r²SCAN's own gap and band edges above, and the energy by which the perfect crystal traps a carrier, which therefore compares only roughly with the energies here.", "At a charge of +4, it has 6 O at 1.95 to 2.04 Å. At a charge of +3, with one unpaired electron and 61% of the atoms' spin on one W, it has 6 O at 1.95 to 2.11 Å. At a charge of +2, it has 6 O at 1.94 to 2.21 Å. At a charge of +6, it has 6 O at 1.85 to 1.96 Å, and 6 O atoms have moved 0.6 to 0.7 Å off their sites. At a charge of +1, with one unpaired electron and 60% of the atoms' spin on one W, it has 6 O at 2.03 to 2.16 Å.", "At a charge of +3 the defect can capture an electron from the conduction-band bottom, which frees 3.24 eV. The atoms then move, by 4.2 amu^½ Å in mass-weighted distance, and give 0.96 eV to phonons, so the emission peaks at 2.28 eV. Of that relaxation, 0.31 eV is the correction for the cell's size, mostly for the ions' polarisation beyond it. The motion and its forces are only those within the cell. By the forces that set off that motion, the phonons' mean energy is 47 meV, and so the Huang–Rhys factor is 20. That makes the band 0.50 eV wide at half its height in the cold, and 0.59 eV at 300 K. The two states' parabolas cross 1.4 eV up, which is the classical barrier to capture without light. Any error in HSE06's gap passes into these energies. Stiff modes rule the phonons' mean energy, so the Huang–Rhys factor is a lower bound. The electron is taken from its band's edge, though by this method it first traps itself in this crystal, by 0.81 eV, which would lower the zero-phonon line by as much. In our tests in GaN, this method's emission peaks were 0.15 to 0.9 eV too low.", "Where W has a partly filled d or f shell, its levels are less sure, since r²SCAN misplaces such a shell. No run was made at a negative charge, since the search stops where PBEsol shows no level of the defect's own for more electrons, so such a state isn't ruled out. At a charge of +6 the correction for the cell's size is 7.8 eV. It takes the charge as a point, and hasn't been tested here at so high a charge, so what rests on that state is less sure than usual.", "At a charge of +6, but for the move of the valence-band top to HSE06's, holes are bound hardly more deeply than in the perfect crystal, if at all, and may lie on the host. So that charge isn't counted. Whether a charge more positive than +4 is stable isn't known, since that turns on an energy that this method can't give.", "O₂ is taken as no richer than at 1000 K and 1 bar, and all else is at 0 K. With the Fermi level near enough to the valence-band top its energy is below zero, so it would form until it had pushed the Fermi level back.", "The size correction reaches 3.7 eV, so the energy at a charge of +4 and +3 is less sure. Its structure at a charge of 0 isn't described here, and may differ by bonds that are broken or made. Each charge's spin was chosen in PBEsol, at a k-point that splits degenerate levels, so a higher one may be the true one. Only its likeliest places were calculated, so a lower one may have been missed. Only the nearest neighbours are listed, so longer bonds may be left out. In such a compound of W, HSE06's gap may be too wide as well as too narrow, and the levels' depths err with it. The edges' error also passes into the formation energies of charged states, and of those with a shallow or localised carrier.", "At one or more charges, the potentials at the distant atoms, on which the correction for the supercell's size is aligned, disagree among themselves. So that correction is unusually uncertain there, and the values that it's likeliest to spoil aren't given.", "The remaining notes are on the crystal's structure and ground state.", "The crystal's relaxation began in space group C2/c with 12 atoms in the primitive cell, and ended within 0.03 Å of the higher symmetry of space group I4_1/a.", "An estimate puts this formula's other structure higher. It rests on a stored DFT result in our DFT code's r²SCAN+rVV10, shifted by a fit to the scale of our DFT code's r²SCAN. Only the shift depends on a structure that a learned potential relaxed."]}, "run_times": {"this_property": ["Our DFT code, r²SCAN single point, 10 runs: from 8 s (12 atoms, 60 k-points) to 51 s (61 atoms, 1 k-point, spin-polarised, charged cell) on 4 vCPUs, summing to 4.0 min.", "Our DFT code, HSE06 single point with band energies (12 atoms, 32 k-points, bands at 2 k-points): 32 s on 16 vCPUs (AMD EPYC).", "Our DFT code, r²SCAN single point with band energies (12 atoms, 128 k-points, bands at 4 k-points): 10 s on 4 vCPUs (AMD EPYC).", "Our DFT code, r²SCAN DFPT Γ-point phonons, permittivity and Born charges with their ground state (12 atoms, 60 k-points, 60-point k-mesh for the density and further k-points of its own for the field's response): 18 s on 16 vCPUs (AMD EPYC).", "pydefect, finite-size charge corrections, 20 runs: 2 to 3 s each on 4 vCPUs (AMD EPYC), summing to 43 s.", "Its runs, timed or not, include those on the perfect crystal, and any on an element, but not those behind its hull of competing phases."]}}